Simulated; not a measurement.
{"formula": "YFe6Ga6", "space_group": "Immm", "property": "shifts of the vibrations at Γ with pressure", "method": {"name": "harmonic modes at Γ, from force constants by displacements in r²SCAN, in cells with 2% less and more volume, with the shape and atoms relaxed, in the same magnetic order", "program": "The DFT code, with our own scripts for the modes and their slopes", "known_error": "In our only test on a metal, Sb, the slope was nearly twice the measured one, while in 14 insulators without moments, half of 62 measured slopes, all under 10 cm⁻¹ per GPa, were met within 0.4."}, "notes": ["A Grüneisen parameter is −d ln ν/d ln V, and a slope is that times the frequency over the bulk modulus, both at zero pressure and 0 K.", "In our tests, two codes' Grüneisen parameters differed by up to 0.15 for lines above 170 cm⁻¹, and mostly by up to 0.4 for those from 90 to 150, and none under 90 was compared. For a line near 90 cm⁻¹ that pressure softens fast, they were −5.9 and −4.4.", "In our tests on 20 non-magnetic metals in r²SCAN, 1.5 times the k-points along each axis changed the highest line's Grüneisen parameter by 3% or less in 18, and by 10 and 14% in the other two.", "The k-points can move a metal's low modes far: in our tests a denser mesh raised one by half in one metal, and made a large imaginary one real in another.", "The remaining notes are on the crystal's structure and ground state.", "r²SCAN can give a metal moments that are too large, or that the real one lacks, and can choose the wrong order."], "caution": "Some of these results are doubtful; see the notes after them.", "values": {"highest_mode_slope_cm-1_per_GPa": 5.2, "highest_mode_gruneisen_parameter": 2.13, "least_gruneisen_parameter_of_modes_from_50_cm-1": 1.06, "modes": [{"frequency_cm-1": 101, "symmetry": "B2u", "allowed_in": "infrared", "gruneisen_parameter": 1.5, "slope_cm-1_per_GPa": 1.2, "kinetic_energy_and_motion": "Ga 56%, Y 30%"}, {"frequency_cm-1": 106, "symmetry": "B2g", "allowed_in": "Raman", "gruneisen_parameter": 2.1, "slope_cm-1_per_GPa": 1.8, "kinetic_energy_and_motion": "Ga 100%"}, {"frequency_cm-1": 108, "symmetry": "B1u", "allowed_in": "infrared", "gruneisen_parameter": 2.1, "slope_cm-1_per_GPa": 1.9, "kinetic_energy_and_motion": "Ga 65%, Fe 18%, Y 17%"}, {"frequency_cm-1": 113, "symmetry": "B3u", "allowed_in": "infrared", "gruneisen_parameter": 1.8, "slope_cm-1_per_GPa": 1.7, "kinetic_energy_and_motion": "Ga 53%, Y 39%"}, {"frequency_cm-1": 116, "symmetry": "Ag", "allowed_in": "Raman", "gruneisen_parameter": 1.8, "slope_cm-1_per_GPa": 1.8, "kinetic_energy_and_motion": "Ga 91%"}, {"frequency_cm-1": 122, "symmetry": "B3u", "allowed_in": "infrared", "gruneisen_parameter": 1.9, "slope_cm-1_per_GPa": 1.9, "kinetic_energy_and_motion": "Ga 87%"}, {"frequency_cm-1": 127, "symmetry": "B1u", "allowed_in": "infrared", "gruneisen_parameter": 1.6, "slope_cm-1_per_GPa": 1.6, "kinetic_energy_and_motion": "Ga 90%"}, {"frequency_cm-1": 131, "symmetry": "B1g", "allowed_in": "Raman", "gruneisen_parameter": 1.7, "slope_cm-1_per_GPa": 1.9, "kinetic_energy_and_motion": "Ga 86%"}, {"frequency_cm-1": 157, "symmetry": "B3g", "allowed_in": "Raman", "gruneisen_parameter": 1.9, "slope_cm-1_per_GPa": 2.5, "kinetic_energy_and_motion": "Ga 100%"}, {"frequency_cm-1": 166, "symmetry": "Ag", "allowed_in": "Raman", "gruneisen_parameter": 2.2, "slope_cm-1_per_GPa": 3.0, "kinetic_energy_and_motion": "Ga 100%"}, {"frequency_cm-1": 167, "symmetry": "Au", "allowed_in": "neither Raman nor infrared", "gruneisen_parameter": 1.2, "slope_cm-1_per_GPa": 1.6, "kinetic_energy_and_motion": "Fe 100%"}, {"frequency_cm-1": 173, "symmetry": "B3u", "allowed_in": "infrared", "gruneisen_parameter": 1.72, "slope_cm-1_per_GPa": 2.5, "kinetic_energy_and_motion": "Fe 59%, Ga 38%"}, {"frequency_cm-1": 175, "symmetry": "B2u", "allowed_in": "infrared", "gruneisen_parameter": 1.69, "slope_cm-1_per_GPa": 2.4, "kinetic_energy_and_motion": "Ga 76%, Fe 23%"}, {"frequency_cm-1": 176, "symmetry": "B3g", "allowed_in": "Raman", "gruneisen_parameter": 1.87, "slope_cm-1_per_GPa": 2.7, "kinetic_energy_and_motion": "Ga 89%"}, {"frequency_cm-1": 177, "symmetry": "B1u", "allowed_in": "infrared", "gruneisen_parameter": 1.72, "slope_cm-1_per_GPa": 2.5, "kinetic_energy_and_motion": "Fe 60%, Ga 40%"}, {"frequency_cm-1": 180, "symmetry": "B2g", "allowed_in": "Raman", "gruneisen_parameter": 1.79, "slope_cm-1_per_GPa": 2.7, "kinetic_energy_and_motion": "Ga 100%"}, {"frequency_cm-1": 187, "symmetry": "Ag", "allowed_in": "Raman", "gruneisen_parameter": 1.76, "slope_cm-1_per_GPa": 2.7, "kinetic_energy_and_motion": "Ga 81%, Fe 19%"}, {"frequency_cm-1": 189, "symmetry": "B1u", "allowed_in": "infrared", "gruneisen_parameter": 1.59, "slope_cm-1_per_GPa": 2.5, "kinetic_energy_and_motion": "Y 66%, Ga 27%"}, {"frequency_cm-1": 199, "symmetry": "B3g", "allowed_in": "Raman", "gruneisen_parameter": 1.97, "slope_cm-1_per_GPa": 3.2, "kinetic_energy_and_motion": "Ga 97%"}, {"frequency_cm-1": 203, "symmetry": "B2u", "allowed_in": "infrared", "gruneisen_parameter": 1.88, "slope_cm-1_per_GPa": 3.1, "kinetic_energy_and_motion": "Fe 91%"}, {"frequency_cm-1": 203, "symmetry": "B3u", "allowed_in": "infrared", "gruneisen_parameter": 1.45, "slope_cm-1_per_GPa": 2.4, "kinetic_energy_and_motion": "Y 43%, Ga 42%"}, {"frequency_cm-1": 211, "symmetry": "B2u", "allowed_in": "infrared", "gruneisen_parameter": 1.19, "slope_cm-1_per_GPa": 2.1, "kinetic_energy_and_motion": "Y 39%, Fe 33%, Ga 27%"}, {"frequency_cm-1": 215, "symmetry": "Au", "allowed_in": "neither Raman nor infrared", "gruneisen_parameter": 1.82, "slope_cm-1_per_GPa": 3.2, "kinetic_energy_and_motion": "Fe 100%"}, {"frequency_cm-1": 227, "symmetry": "B3u", "allowed_in": "infrared", "gruneisen_parameter": 1.06, "slope_cm-1_per_GPa": 2.0, "kinetic_energy_and_motion": "Fe 99%"}, {"frequency_cm-1": 228, "symmetry": "B1u", "allowed_in": "infrared", "gruneisen_parameter": 1.78, "slope_cm-1_per_GPa": 3.4, "kinetic_energy_and_motion": "Fe 87%"}, {"frequency_cm-1": 229, "symmetry": "Ag", "allowed_in": "Raman", "gruneisen_parameter": 1.92, "slope_cm-1_per_GPa": 3.6, "kinetic_energy_and_motion": "Fe 72%, Ga 28%"}, {"frequency_cm-1": 232, "symmetry": "Au", "allowed_in": "neither Raman nor infrared", "gruneisen_parameter": 1.93, "slope_cm-1_per_GPa": 3.7, "kinetic_energy_and_motion": "Fe 100%"}, {"frequency_cm-1": 236, "symmetry": "B2u", "allowed_in": "infrared", "gruneisen_parameter": 1.66, "slope_cm-1_per_GPa": 3.2, "kinetic_energy_and_motion": "Fe 63%, Ga 22%, Y 15%"}, {"frequency_cm-1": 240, "symmetry": "B1g", "allowed_in": "Raman", "gruneisen_parameter": 1.59, "slope_cm-1_per_GPa": 3.2, "kinetic_energy_and_motion": "Fe 86%"}, {"frequency_cm-1": 257, "symmetry": "B3g", "allowed_in": "Raman", "gruneisen_parameter": 2.0, "slope_cm-1_per_GPa": 4.3, "kinetic_energy_and_motion": "Fe 85%, Ga 15%"}, {"frequency_cm-1": 267, "symmetry": "B2u", "allowed_in": "infrared", "gruneisen_parameter": 1.89, "slope_cm-1_per_GPa": 4.2, "kinetic_energy_and_motion": "Fe 58%, Ga 42%"}, {"frequency_cm-1": 268, "symmetry": "B3u", "allowed_in": "infrared", "gruneisen_parameter": 1.67, "slope_cm-1_per_GPa": 3.7, "kinetic_energy_and_motion": "Fe 83%, Ga 15%"}, {"frequency_cm-1": 270, "symmetry": "B3u", "allowed_in": "infrared", "gruneisen_parameter": 1.83, "slope_cm-1_per_GPa": 4.1, "kinetic_energy_and_motion": "Fe 86%"}, {"frequency_cm-1": 276, "symmetry": "B1u", "allowed_in": "infrared", "gruneisen_parameter": 1.93, "slope_cm-1_per_GPa": 4.4, "kinetic_energy_and_motion": "Fe 82%, Ga 18%"}, {"frequency_cm-1": 292, "symmetry": "B1u", "allowed_in": "infrared", "gruneisen_parameter": 2.13, "slope_cm-1_per_GPa": 5.1, "kinetic_energy_and_motion": "Fe 100%"}, {"frequency_cm-1": 295, "symmetry": "B2u", "allowed_in": "infrared", "gruneisen_parameter": 2.13, "slope_cm-1_per_GPa": 5.2, "kinetic_energy_and_motion": "Fe 78%, Ga 22%"}], "bulk_modulus_GPa": 121, "percent_change_of_axes_for_1_percent_of_volume": {"a": 0.32, "b": 0.34, "c": 0.34}}, "structure": {"cell": {"a": 5.009, "b": 8.553, "c": 8.627}, "sites": [["Y", "2a", 0, 0, 0], ["Fe", "4h", 0, 0.2579, 0.5], ["Fe", "8k", 0.25, 0.25, 0.25], ["Ga", "4g", 0, 0.3338, 0], ["Ga", "4i", 0, 0, 0.3459], ["Ga", "4j", 0.5, 0, 0.1884]], "relaxed_in": "r²SCAN", "starting_structure": "a calculated one from the Materials Project"}, "ground_state": {"method": "r²SCAN", "program": "dft", "energy_above_hull_meV_per_atom": 0, "magnetic_order": "ferromagnetic"}, "notes_on_the_results": {"notes": ["If it's really a metal, free electrons largely hide the infrared lines.", "A separate calculation of its harmonic spectrum, by frozen waves, found no imaginary mode at its own wavevectors."]}, "run_times": {"this_property": ["r²SCAN relaxation in a fixed cell, 6 runs (13 atoms, 500 k-points, spin-polarised): from 32 s (2 steps) to 58 s (4 steps) on 16 vCPUs (AMD EPYC), summing to 4.1 min.", "r²SCAN finite-difference Γ-point phonons with their ground state, 3 runs (13 atoms, 500 k-points, spin-polarised): 15 to 41 min each on 16 vCPUs, summing to 72 min.", "Together these used 20 vCPU-hours."]}}